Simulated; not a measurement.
{"step": "BF* + H* → HF* + B*", "face": "Mo(321)", "about": "Part of a network of reactions for the thermal atomic layer deposition of Mo on itself. The slab was cut from the crystal at rev-vdW-DF2's lattice (a = 3.149 Å), and is 8.2 Å thick, with its lowest 45% of atoms held. It has narrow (110) terraces, between close-packed steps. In rev-vdW-DF2's tests of this slab with Cl, CO and an adatom, a finer k-mesh than the energies' moved an energy of adsorption by up to 0.02 eV (0.9%), a wider cell (where the site was the same) by 0.010 eV (0.5%), and more held layers by 0.007 eV (0.4%), where the percentages are of those energies' mean size.", "method": "Plane-wave PAW DFT in our DFT code. rev-vdW-DF2 made the structures and vibrations, from starts that learned potentials proposed, and r²SCAN+rVV10, optB88-vdW and RPBE are single points on those structures. optB88-vdW is close kin to rev-vdW-DF2, so their agreement shows little, and RPBE has no dispersion, so it binds large fragments too weakly. A star marks what is adsorbed. Each fragment is alone in its cell on a clean face, where a film that grows is crowded and rough. Energies are electronic, with no zero-point energy unless they say so. The slab is Mo66, with its lowest 30 atoms held, in a cell of 1.11 nm² by 22.5 Å, with a dipole correction. Its k-mesh is 2×2 shifted for structures and 3×3 for energies, which are extrapolated from a Gaussian smearing of 0.2 eV. Each energy had a search for lower electronic states. rev-vdW-DF2's also tested for a magnet, and the other methods have spin only where it found one. Wavenumbers are with the slab held still, so by the reduced mass the stretch of a bond to one of its atoms is too low, by up to about half where that atom is much the lighter. Reactants and products are each at their lowest found, and apart, from runs that aren't among those timed here. Atoms count as bonded within 1.22 times the sum of their covalent radii plus 0.1 Å, and hollows of different stacking aren't told apart.", "search": "The learned potential PET-MAD began 36 scans and 80 guesses with the bonds half made, and refined the lowest. Another learned potential climbed from 32 copies of the lowest tops. DFT tried 2 of the lowest paths, and a lower one may exist. Moves between sites and conformers are taken to be faster than the step. One calculator jumped between all these structures, which is the likely cause of any warning on its trajectory's energy.", "known_errors": ["Against 15 barriers of small molecules on Ru, Rh, Ir and NiAl, derived from measurements (three are those of functionals that match molecular beams, one of them RPBE), the mean absolute error was 0.41 eV (46% of the mean size) in rev-vdW-DF2, 0.50 (55%) in r²SCAN+rVV10, 0.35 (39%) in optB88-vdW and 0.16 (18%) in RPBE. On average rev-vdW-DF2 put the 7 from the gas 0.56 eV (77%) too low, the 5 splittings on the surface 0.29 eV (31%) too low and the 3 recombinations 0.28 eV (22%) too high. In rev-vdW-DF2, 29 differences between them of over 0.2 eV (0.87 on average) were 58% off, and 86% had the right sign. So rev-vdW-DF2 missed our pass mark (0.2 eV and 25%, with differences under 50% off and 85% right in sign). RPBE met it. Trends between faces are barely tested. No measured case had a halogen, a precursor or a large ligand, or was on Mo or a silicide.", "A random 162 steps were searched again on PET-MAD alone, about three times as hard and from another seed. In rev-vdW-DF2 its top was over 0.1 eV lower (about 14% of a typical barrier) in 24, and that much higher in 11. Only 10 of the lower ones were converged saddles that lead to the products, and those were at most 0.5 eV lower.", "As a test of the program alone, VASP made r²SCAN+rVV10 single points on the same structures for 1099 steps of smaller fragments without spin. Its barriers differed from our DFT code's by a mean 0.004 eV (0.6% of their mean size), and by at most 0.03."], "outcome": "On the lowest proposed path DFT couldn't converge this step's saddle, so the barrier is only an estimate, which may be too high or too low. The top is no stationary point: DFT relaxed it with its reacting coordinates held where PET-MAD's path was highest, and with springs on any other bond within the adsorbate that was about to part. ", "reaction_energy_eV": {"rev-vdW-DF2": 1.67, "r²SCAN+rVV10": 1.71, "optB88-vdW": 1.72, "RPBE": 1.64, "range": "0.08 eV, 5% of their mean size (0.05 eV without RPBE)", "signs": "agree"}, "in_rev-vdW-DF2": {"apart": {"BF*": "B to 4 Mo", "H*": "H to 2 Mo", "B*": "B to 4 Mo", "HF*": "F to 1 Mo"}, "at_the_top": {"bonds_to_the_slab_Å": {"B1–Mo(s)": [2.22, 2.25, 2.26, 2.29], "F2–Mo(s)": [2.22]}, "own_bonds_Å": {"F2–H3": 1.13}, "bader_charge_e": -1.1, "bader_charges_e": {"B1": -0.77, "F2": -0.71, "H3": 0.39}, "work_function_eV": {"clean": 4.45, "with_it": 4.64}, "d_band_centre_of_the_bonded_atoms_when_clean_eV": -0.19, "largest_move_of_a_slab_atom_Å": 0.18, "wavenumbers_cm-1": "768i 21 189 317 389 433 590 714 1108", "structure_Å": "B1 0.00 0.00 0.22; F2 -2.20 -0.40 1.94; H3 -1.21 -0.25 1.41; Mo(s) 0.80 -1.29 -1.46; Mo(s) -1.32 0.63 -1.49; Mo(s) 1.67 1.14 -0.69; Mo(s) -1.14 -1.97 0.05; Mo(s) -3.39 -0.12 0.08"}}, "run_times": ["a search for a fragment's poses with the learned potential PET-MAD (68 atoms): 116 s on 16 vCPUs (AMD EPYC).", "a search for a step's saddles with the learned potential PET-MAD (69 atoms): 2,271 s on 16 vCPUs (AMD EPYC).", "rev-vdW-DF2 search for a saddle and its ends in our DFT code, with the learned potential PET-MAD choosing the steps (69 atoms): 1,839 s on 16 vCPUs (Intel Xeon).", "rev-vdW-DF2 relaxation of a slab in our DFT code (66 atoms): 29 s on 16 vCPUs (AMD EPYC).", "rev-vdW-DF2 single point on a slab in our DFT code, with a search for lower electronic states, 3 runs (66 to 69 atoms): 15 to 397 s each on 16 vCPUs (AMD EPYC).", "r²SCAN+rVV10 single point on a slab in our DFT code, with a search for lower electronic states, 2 runs (66 to 69 atoms): 109 to 182 s each on 16 vCPUs (AMD EPYC).", "optB88-vdW single point on a slab in our DFT code, with a search for lower electronic states, 2 runs (66 to 69 atoms): 31 to 68 s each on 16 vCPUs (AMD EPYC).", "RPBE single point on a slab in our DFT code, with a search for lower electronic states, 2 runs (66 to 69 atoms): 29 to 46 s each on 16 vCPUs (AMD EPYC).", "searches for saddles and their ends with a learned potential, and not DFT (69 atoms): 20 s on one shared H100.", "rev-vdW-DF2 force constants of an adsorbate by finite differences in our DFT code (69 atoms): 256 s on 16 vCPUs (AMD EPYC)."]}